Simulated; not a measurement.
{"step": "CH3CH* → CH3C* + H*", "face": "Rh(211)", "about": "Part of a network of reactions for the thermal atomic layer deposition of Rh on itself. The slab was cut from the crystal at rev-vdW-DF2's lattice (a = 3.811 Å), and is 8.4 Å thick, with its lowest 50% of atoms held. It has (111) terraces three atoms wide, between (100) steps. In rev-vdW-DF2's tests of this slab with Cl, CO and an adatom, a finer k-mesh than the energies' moved an energy of adsorption by up to 0.02 eV (1.3%), a wider cell (where the site was the same) by 0.006 eV (0.4%), and more held layers by 0.03 eV (1.7%), where the percentages are of those energies' mean size. The clean slab has no moment in rev-vdW-DF2, but r²SCAN+rVV10 has a magnetic state that is 2 meV an atom lower, which isn't used.", "method": "Plane-wave PAW DFT in our DFT code. rev-vdW-DF2 made the structures and vibrations, from starts that learned potentials proposed, and r²SCAN+rVV10, optB88-vdW and RPBE are single points on those structures. optB88-vdW is close kin to rev-vdW-DF2, so their agreement shows little, and RPBE has no dispersion, so it binds large fragments too weakly. A star marks what is adsorbed. Each fragment is alone in its cell on a clean face, where a film that grows is crowded and rough. Energies are electronic, with no zero-point energy unless they say so. The slab is Rh72, with its lowest 36 atoms held, in a cell of 1.07 nm² by 25 Å, with a dipole correction. Its k-mesh is 2×2 shifted for structures and 3×3 for energies, which are extrapolated from a Gaussian smearing of 0.2 eV. Each energy had a search for lower electronic states. rev-vdW-DF2's also tested for a magnet, and the other methods have spin only where it found one. Wavenumbers are with the slab held still, so by the reduced mass the stretch of a bond to one of its atoms is too low, by up to about half where that atom is much the lighter. Reactants and products are each at their lowest found, and apart, from runs that aren't among those timed here. Atoms count as bonded within 1.22 times the sum of their covalent radii plus 0.1 Å, and hollows of different stacking aren't told apart.", "search": "The learned potential PET-MAD began 18 scans and 40 guesses with the bonds half made, and refined the lowest, which it also tried at 24 other places. Another learned potential climbed from 32 copies of the lowest tops. DFT tried 3 of the lowest paths, and a lower one may exist. Moves between sites and conformers are taken to be faster than the step. One calculator jumped between all these structures, which is the likely cause of any warning on its trajectory's energy.", "known_errors": ["Against 15 barriers of small molecules on Ru, Rh, Ir and NiAl, derived from measurements (three are those of functionals that match molecular beams, one of them RPBE), the mean absolute error was 0.41 eV (46% of the mean size) in rev-vdW-DF2, 0.50 (55%) in r²SCAN+rVV10, 0.35 (39%) in optB88-vdW and 0.16 (18%) in RPBE. On average rev-vdW-DF2 put the 7 from the gas 0.56 eV (77%) too low, the 5 splittings on the surface 0.29 eV (31%) too low and the 3 recombinations 0.28 eV (22%) too high. In rev-vdW-DF2, 29 differences between them of over 0.2 eV (0.87 on average) were 58% off, and 86% had the right sign. So rev-vdW-DF2 missed our pass mark (0.2 eV and 25%, with differences under 50% off and 85% right in sign). RPBE met it. Trends between faces are barely tested. No measured case had a halogen, a precursor or a large ligand, or was on Mo or a silicide.", "A random 162 steps were searched again on PET-MAD alone, about three times as hard and from another seed. In rev-vdW-DF2 its top was over 0.1 eV lower (about 14% of a typical barrier) in 24, and that much higher in 11. Only 10 of the lower ones were converged saddles that lead to the products, and those were at most 0.5 eV lower.", "As a test of the program alone, VASP made r²SCAN+rVV10 single points on the same structures for 1099 steps of smaller fragments without spin. Its barriers differed from our DFT code's by a mean 0.004 eV (0.6% of their mean size), and by at most 0.03."], "outcome": "The top is a saddle that was converged on DFT's forces, with a negative curvature along its mode. DFT relaxations from its two sides gave the structures before and after it. Those could stop at 0.05 eV/Å, so either may be a shelf and no true minimum.", "top_above_the_reactants_eV": {"rev-vdW-DF2": 0.19, "r²SCAN+rVV10": 0.16, "optB88-vdW": 0.3, "RPBE": 0.3, "range": "0.14 eV, 59% of their mean size (0.14 eV without RPBE)"}, "reaction_energy_eV": {"rev-vdW-DF2": -0.59, "r²SCAN+rVV10": -0.68, "optB88-vdW": -0.49, "RPBE": -0.47, "range": "0.21 eV, 38% of their mean size (0.19 eV without RPBE)", "signs": "agree"}, "rates": {"about": "By transition-state theory, at kT/h over the highest in free energy of the top and the two sides, with no tunnelling, diffusion or count of equivalent paths. Where two fragments meet, a constant is per site, and is to be multiplied by both coverages. The adsorbate's atoms vibrate harmonically on a rigid slab, with imaginary modes and those under 50 cm⁻¹ raised to that, which understates the entropy of what is loosely bound.", "°C": [200, 300, 400], "forward": {"rev-vdW-DF2_zero_point_change_to_the_top_eV": -0.11, "rev-vdW-DF2_prefactor_over_the_top_at_300_°C_per_s": "3.4e+12", "log10_rate_constant_per_s": {"rev-vdW-DF2": [11.6, 11.8, 11.9], "r²SCAN+rVV10": [12.0, 12.1, 12.2], "optB88-vdW": [10.4, 10.8, 11.1], "RPBE": [10.5, 10.9, 11.2], "range": [1.6, 1.3, 1.1], "range_without_RPBE": [1.6, 1.3, 1.1]}}, "backward": {"rev-vdW-DF2_zero_point_change_to_the_top_eV": 0.0, "rev-vdW-DF2_prefactor_over_the_top_at_300_°C_per_s": "4.8e+12", "log10_rate_constant_per_s": {"rev-vdW-DF2": [4.4, 5.9, 6.9], "r²SCAN+rVV10": [3.7, 5.3, 6.4], "optB88-vdW": [4.3, 5.8, 6.8], "RPBE": [4.5, 5.9, 7.0], "range": [0.8, 0.6, 0.6], "range_without_RPBE": [0.7, 0.6, 0.5]}}}, "in_rev-vdW-DF2": {"apart": {"CH3CH*": "C to 2 Rh", "CH3C*": "C to 3 Rh", "H*": "H to 2 Rh"}, "along_the_path": {"before": {"eV_against_the_top_on_the_structures_mesh": -0.01, "parting_C1–H2_Å": 1.25, "bonded": "C to 3 Rh; H to 1 Rh"}, "top": {"eV_against_the_top_on_the_structures_mesh": 0.0, "parting_C1–H2_Å": 1.4, "bonded": "C to 3 Rh; H to 1 Rh"}, "after": {"eV_against_the_top_on_the_structures_mesh": -0.77, "parting_C1–H2_Å": 3.07, "bonded": "C to 3 Rh; H to 2 Rh"}}, "at_the_top": {"bonds_to_the_slab_Å": {"C1–Rh(s)": [2.0, 2.05, 2.06], "H2–Rh(s)": [1.65]}, "own_bonds_Å": {"C1–H2": 1.4, "C1–C3": 1.51, "C3–H4": 1.1, "C3–H5": 1.1, "C3–H6": 1.1}, "bader_charge_e": -0.21, "bader_charges_e": {"C1": -0.32, "H2": -0.01, "C3": 0.03, "H4": 0.03, "H5": 0.03, "H6": 0.03}, "work_function_eV": {"clean": 5.15, "with_it": 4.79}, "d_band_centre_of_the_bonded_atoms_when_clean_eV": -1.69, "largest_move_of_a_slab_atom_Å": 0.09, "wavenumbers_cm-1": "393i 115 163 200 291 397 463 585 948 992 1047 1330 1402 1404 1884 2910 2968 3000", "structure_Å": "C1 0.00 0.00 1.08; H2 1.29 -0.06 1.63; C3 -0.72 -0.38 2.35; H4 -1.81 -0.33 2.21; H5 -0.46 -1.40 2.66; H6 -0.45 0.31 3.18; Rh(s) -0.69 -0.89 -0.64; Rh(s) -0.37 1.70 0.08; Rh(s) 1.77 -0.07 0.05"}}, "run_times": ["a search for a fragment's poses with the learned potential PET-MAD (78 atoms): 137 s on 16 vCPUs (AMD EPYC).", "a search for a step's saddles with the learned potential PET-MAD (78 atoms): 853 s on 16 vCPUs (AMD EPYC).", "rev-vdW-DF2 search for a saddle and its ends in our DFT code, with the learned potential PET-MAD choosing the steps (78 atoms): 811 s on 16 vCPUs (AMD EPYC).", "rev-vdW-DF2 relaxation of a slab in our DFT code (72 atoms): 34 s on 16 vCPUs (AMD EPYC).", "rev-vdW-DF2 single point on a slab in our DFT code, with a search for lower electronic states, 3 runs (72 to 78 atoms): 25 to 392 s each on 16 vCPUs (AMD EPYC).", "r²SCAN+rVV10 single point on a slab in our DFT code, with a search for lower electronic states, 2 runs (72 to 78 atoms): 122 to 311 s each on 16 vCPUs (AMD EPYC, Intel Xeon).", "optB88-vdW single point on a slab in our DFT code, with a search for lower electronic states, 2 runs (72 to 78 atoms): 38 to 244 s each on 16 vCPUs (AMD EPYC, Intel Xeon).", "RPBE single point on a slab in our DFT code, with a search for lower electronic states, 2 runs (72 to 78 atoms): 29 to 45 s each on 16 vCPUs (AMD EPYC).", "searches for saddles and their ends with a learned potential, and not DFT (78 atoms): 33 s on one shared H100.", "rev-vdW-DF2 force constants of an adsorbate by finite differences in our DFT code (78 atoms): 676 s on 16 vCPUs (AMD EPYC)."]}